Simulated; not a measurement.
{"formula": "NaCaRuCl6", "space_group": "P-31c", "property": "effective masses", "method": {"name": "r²SCAN+rVV10 without spin–orbit coupling or phonons, as the bare bands' conductivity masses, averaged over each edge's carriers at 300 K", "program": "The DFT code and BoltzTraP2 26.3.1"}, "notes": ["A carrier's mass is the harmonic mean over directions.", "The distance to the next band is the least at one k-point, among the states within 0.1 eV of the edge.", "The masses are averaged over magnetic domains.", "The moments are held in their order, which a real crystal may have lost at 300 K. Another order, even of nearly the same energy, can halve or double a heavy mass.", "The remaining notes are on the crystal's structure and ground state.", "Without a U, the gap in r²SCAN+rVV10 of a compound with moments on an open d shell can be several times too narrow.", "r²SCAN+rVV10 can choose the wrong magnetic order, or give one to a crystal that really has none."], "caution": "Some of these results are doubtful; see the notes after them.", "values": {"electron_mass_mₑ": 30, "electron_masses_by_direction_mₑ": {"in the ab plane": 39, "along c": 21}, "electron_density_of_states_mass_mₑ": 12, "effective_density_of_conduction_states_at_300_K_per_cm3": 1.1e+21, "distance_to_the_next_conduction_band_of_its_spin_eV": 0.0, "hole_mass_mₑ": 14, "hole_masses_by_direction_mₑ": {"in the ab plane": 11, "along c": 28}, "hole_density_of_states_mass_mₑ": 12, "effective_density_of_valence_states_at_300_K_per_cm3": 1e+21, "distance_to_the_next_valence_band_of_its_spin_eV": 0.0}, "structure": {"cell": {"a": 6.584, "c": 11.617}, "sites": [["Na", "2b", 0, 0, 0], ["Ca", "2c", "1/3", "2/3", 0.25], ["Ru", "2d", "2/3", "1/3", 0.25], ["Cl", "12i", 0.039, 0.3727, 0.631]], "relaxed_in": "r²SCAN+rVV10", "starting_structure": "a calculated one from the Alexandria database"}, "ground_state": {"method": "r²SCAN+rVV10", "program": "dft", "energy_above_hull_meV_per_atom": 35, "magnetic_order": "antiferromagnetic", "kind_of_order_is_decided_in_this_method": false}, "notes_on_the_results": {"notes": ["The gap of these bands, 0.67 eV, is well under HSE06's, 2.18, so their edges may be other states than the real ones, or have other shapes.", "The magnetic cell is twice as large as the crystal's primitive cell. That folds the bands, so the next band can be the same one, brought from another wavevector.", "The remaining notes are on the crystal's structure and ground state.", "The magnetic order is undecided, since the lowest states are too close to rank with confidence.", "The gap depends on the order: in r²SCAN+rVV10 and on the same k-points, another state, with a net moment of 1.0 μB per formula unit, has a gap that is 0.17 eV narrower.", "The ground state leaves out spin–orbit coupling, which is strong on Ru, and can change or remove the moments, and with them the order and any gap."], "on_the_method": {"known_error": "We have no test on magnets or on bands as narrow as its electrons' and holes', whose masses depend strongly on the functional, and whose real carriers often hop as small polarons."}}, "run_times": {"this_property": ["r²SCAN+rVV10 single point with band energies, 7 runs (36 atoms, 72 k-points, spin-polarised): from 1.7 min (bands at 22 k-points) to 6.7 min (bands at 160 k-points) on 16 vCPUs (Intel Xeon), summing to 31 min.", "BoltzTraP2, band interpolation and Boltzmann transport (36 atoms, 20 bands, 187 irreducible k-points): 8 s on 4 vCPUs (AMD EPYC).", "Together these used 8.2 vCPU-hours."]}}